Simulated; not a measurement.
{"formula": "ZnIn2SnSb4", "space_group": "I-42m", "property": "electronic permittivity and Born charges", "method": {"name": "HSE06 perturbation theory, with the ions held, on the structure from r²SCAN+rVV10", "program": "dft", "known_error": "In our tests of HSE06 on 19 crystals without moments, the electronic permittivity was typically 2% from the measured one, and at worst 35% too low."}, "notes": ["The structure's stability wasn't tested in HSE06.", "The remaining notes are on the crystal's structure and ground state.", "With spin–orbit coupling a gap in r²SCAN+rVV10 is usually too narrow, so it needn't be nearer the real one than the gap without."], "caution": "Some of these results are doubtful; see the notes after them.", "values": {"electronic_permittivity": null, "refractive_index": null, "principal_refractive_indices": null, "birefringence": null, "reflectance_below_the_gap": null, "electronic_polarisability_Å3_per_formula_unit": null, "electronic_permittivity_tensor": null, "born_charges_e": null}, "structure": {"cell": {"a": 6.397, "c": 12.845}, "sites": [["Zn", "2a", 0, 0, 0], ["In", "4d", 0, 0.5, 0.25], ["Sn", "2b", 0, 0, 0.5], ["Sb", "8i", 0.2374, 0.2374, 0.1201]], "relaxed_in": "r²SCAN+rVV10", "starting_structure": "a calculated one, made by putting other elements into a structure from the Materials Project or the Crystallography Open Database and relaxing it with the learned potential PET-OMat"}, "ground_state": {"method": "r²SCAN+rVV10", "program": "dft", "energy_above_hull_meV_per_atom": 5, "magnetic_order": "none"}, "notes_on_the_results": {"notes": ["The numbers that follow are only as calculated, and are too unsure to count as results. The response to a field didn't converge with the k-points of our usual mesh, and no finer one was run.", "Electronic permittivity ε∞, with the ions held: 12.90 in the plane of a and b and 12.87 along c, with a mean of 12.89. Well below the gap and above the vibrations, the mean gives a refractive index of 3.591, and the birefringence is 0.004, with the lower index for a field along c.", "Born charges in e, as means over directions: Zn +1.94, In +2.25, Sn +1.71, Sb −2.04 (principal values −2.43, −1.99 and −1.68).", "Where the gap without exact exchange is narrow or closed, as it is here, HSE06's electronic permittivity can be far off.", "Spin–orbit coupling closes the gap in r²SCAN+rVV10, so these values, which leave it out, may be far off.", "The remaining notes are on the crystal's structure and ground state.", "In r²SCAN+rVV10, a gap as narrow as this crystal's is often half the real one, or less."]}, "run_times": {"this_property": ["HSE06 single point (8 atoms, 32 k-points): 64 s on 16 vCPUs (Intel Xeon).", "HSE06 DFPT permittivity and Born charges with their ground state (8 atoms, 32 k-points): 13 min on 16 vCPUs (AMD EPYC).", "Together these used 3.7 vCPU-hours."]}}